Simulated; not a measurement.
{"formula": "Ba2EuBiO6", "space_group": "P-1", "property": "electric field gradients and quadrupole couplings", "method": {"name": "r²SCAN", "program": "dft", "known_error": "In our tests on 74 crystals, none a known magnet or with a U, 83 quadrupole couplings lay typically 10% from the measured ones, but small ones can be far off, and in four salts with nearly degenerate d orbitals Fe's Mössbauer splittings were mostly 1.6 to 3 times too large."}, "notes": ["The gradients are for atoms at rest. Vzz is the tensor's principal value of largest size. A coupling is the size of eQVzz/h, for the isotope's tabulated quadrupole moment Q (Stone, IAEA, INDC(NDS)-0833, 2021, and for Bi arXiv:2503.19488). A site's number counts its element's sites in the structure's order. The gradients are calculated with harder PAW data than usual, which can change the gradients at elements other than Bi by about a tenth.", "Spin–orbit coupling is left out, which can move the gradients at and beside Eu and Bi. In our tests it moved some heavy elements' by next to nothing, and Bi's in Bi₂Se₃ by over half.", "The gradients are those of the magnetic state, whose order, uneven filling of the orbitals or slight distortion can give a site a gradient or an asymmetry that the structure's symmetry forbids. Where it makes a site's atoms differ, the largest is given. An NQR line leaves out the hyperfine field of that order, which would split it.", "The remaining notes are on the crystal's structure and ground state.", "The crystal's structure is within 0.1 Å of space group R-3.", "r²SCAN puts Eu's filled 4f levels too high, which narrows the gap of a compound of divalent Eu or closes it, and its volume can be 5% too small. It also binds trivalent Eu too weakly, by about 0.6 eV for each Eu atom beyond its usual error, in our test against measurement.", "Beside the open 4f shell of trivalent Ce, Eu or Yb, the gap in r²SCAN usually opens at the 4f levels, and was 4 to 8 times too narrow in our tests on five oxides.", "r²SCAN can choose the wrong magnetic order, or give one to a crystal that really has none."], "caution": "The crystal's structure or ground state is in some doubt; see the notes after the results.", "structure": {"cell": {"a": 6.092, "b": 6.095, "c": 6.096, "alpha": 60.7, "beta": 60.76, "gamma": 60.71}, "sites": [["Ba", "2i", 0.2509, 0.2511, 0.2519], ["Eu", "1a", 0, 0, 0], ["Bi", "1h", 0.5, 0.5, 0.5], ["O", "2i", 0.207, 0.3126, 0.7337], ["O", "2i", 0.2604, 0.7925, 0.6877], ["O", "2i", 0.315, 0.7376, 0.2049]], "relaxed_in": "r²SCAN", "starting_structure": "a guess, made by putting other elements into another crystal's structure, and relaxing or resizing it with learned potentials"}, "values": {"sites": {"Ba": {"Vzz_1e21_V_per_m2": 4.77, "asymmetry": 0.17, "isotope": "137Ba", "quadrupole_coupling_size_MHz": 27.2, "highest_NQR_line_MHz": 13.7}, "Eu": {"Vzz_1e21_V_per_m2": null}, "Bi": {"Vzz_1e21_V_per_m2": 0.71, "asymmetry": 0.41, "Vzz_axis": "at 52° to its shortest bond (to O)", "isotope": "209Bi", "quadrupole_coupling_size_MHz": 7.22, "highest_NQR_line_MHz": 1.19}, "O1": {"Vzz_1e21_V_per_m2": 8.19, "asymmetry": 0.15, "isotope": "17O", "quadrupole_coupling_size_MHz": 5.07, "highest_NQR_line_MHz": 1.51}, "O2": {"Vzz_1e21_V_per_m2": 8.15, "asymmetry": 0.15, "isotope": "17O", "quadrupole_coupling_size_MHz": 5.05, "highest_NQR_line_MHz": 1.51}, "O3": {"Vzz_1e21_V_per_m2": 8.19, "asymmetry": 0.16, "isotope": "17O", "quadrupole_coupling_size_MHz": 5.07, "highest_NQR_line_MHz": 1.51}}}, "ground_state": {"method": "r²SCAN", "program": "dft", "energy_above_hull_meV_per_atom": 0, "magnetic_order": "antiferromagnetic"}, "notes_on_the_results": {"notes": ["In 10²¹ V/m², Vzz comes out as +2.55 (asymmetry 0.16) at Eu. That isn't given as a value, since the f shell isn't half full, and this calculation can't be relied on for which of its orbitals are filled.", "By Löwdin's projections, Bi's p orbital along the axis of Vzz holds 0.57 electrons, and the two across it 0.57 each on average. These counts move charge from anions to cations, so they compare only between sites with like neighbours, and to about 0.03 electron. In our tests an imbalance of under 0.2 electron followed the gradient poorly.", "The remaining notes are on the crystal's structure and ground state.", "The crystal's relaxation began in space group C2/m with 10 atoms in the primitive cell, and didn't keep that symmetry.", "Its Eu has a moment of about 6 μB, which marks it as trivalent, or nearly so. The real trivalent ion has no moment in its ground state, since its orbital moment, which is left out here, cancels its spin. r²SCAN also puts its one empty majority-spin 4f level at or just above the Fermi level, which closes any real gap or makes it far too narrow."]}, "run_times": {"this_property": ["r²SCAN single point with electric field gradients (20 atoms, 108 k-points, spin-polarised, 800 eV cutoff): 4.5 min on 16 vCPUs (Intel Xeon).", "r²SCAN single point (20 atoms, 108 k-points, spin-polarised): 7.9 min on 16 vCPUs (Intel Xeon).", "Together these used 3.3 vCPU-hours."]}}